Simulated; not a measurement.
{"series": "CH2C(CH2)NCHC* → CH2C(CH2)N* + CHC*, on the clean faces of conductors", "what_changes": "the face", "about": "These values are gathered from the members' own records, and the series may have further members that aren't given here. A pair of members is compared in the methods that have both. The methods disagree on it if two put it in opposite orders, each by more than any stated margin, and it's otherwise too close to tell if one is within that margin. Signs are counted likewise. A percentage is null where the mean size is within the margin. Agreement between methods doesn't show that they're right.", "quantities": [{"quantity": "the reaction's energy, in eV", "methods_and_checks": ["Plane-wave PAW DFT. rev-vdW-DF2 made the structures and vibrations, from starts that learned potentials proposed, and r²SCAN+rVV10, optB88-vdW and RPBE are single points on those structures. optB88-vdW is close kin to rev-vdW-DF2, so their agreement shows little, and RPBE has no dispersion, so it binds large fragments too weakly. A star marks what is adsorbed. Each fragment is alone in its cell on a clean face, where a film that grows is crowded and rough. Energies are electronic, with no zero-point energy unless they say so. Against 9 binding energies of H, O and small molecules on Ru, Rh and Ir, derived from measurements, the mean absolute error was 0.33 eV (29% of the mean size) in rev-vdW-DF2, 0.49 (43%) in r²SCAN+rVV10, 0.33 (29%) in optB88-vdW and 0.29 (25%) in RPBE. In rev-vdW-DF2, all of them were too strong. RPBE's error is mostly that of NH₃ and two alkanes, which it binds too weakly or not at all. In rev-vdW-DF2, 7 differences between them of over 0.2 eV (0.61 on average) were 25% off, and 100% had the right sign. So rev-vdW-DF2 missed our pass mark (0.2 eV and 25%, with differences under 50% off and 85% right in sign). Trends between faces are barely tested. No measured case had a halogen, a precursor or a large ligand, or was on Mo or a compound."], "members": [{"member": "NiSi₂(111)", "rev-vdW-DF2": 0.5, "r²SCAN+rVV10": 0.45, "optB88-vdW": 0.41, "RPBE": 0.34}, {"member": "δ-Ni₂Si(100)", "note": "CH2C(CH2)NCHC* moves an atom of the slab by 0.78 Å, so it doesn't simply lie on the face as that was cut.", "rev-vdW-DF2": 0.18, "r²SCAN+rVV10": 0.13, "optB88-vdW": 0.18, "RPBE": -0.05}], "agreement": {"margin": 0.05, "all methods but RPBE": {"on_each_member's_sign": {"agree": 2, "disagree": 0}, "on_each_pair's_order": {"agree": 1, "disagree": 0}}, "all methods": {"on_each_member's_sign": {"agree": 1, "disagree": 0, "too_close_to_tell": 1}, "on_each_pair's_order": {"agree": 1, "disagree": 0}}, "r²SCAN+rVV10 against rev-vdW-DF2": {"on_each_member's_sign": {"agree": 2, "disagree": 0}, "on_each_pair's_order": {"agree": 1, "disagree": 0}, "mean_difference": -0.05, "mean_absolute_difference_as_percent_of_the_mean_size": 14.7, "mean_absolute_difference_in_changes_between_members_as_percent_of_their_mean_size": 0.0}, "optB88-vdW against rev-vdW-DF2": {"on_each_member's_sign": {"agree": 2, "disagree": 0}, "on_each_pair's_order": {"agree": 1, "disagree": 0}, "mean_difference": -0.045, "mean_absolute_difference_as_percent_of_the_mean_size": 13.2, "mean_absolute_difference_in_changes_between_members_as_percent_of_their_mean_size": 28.1}, "RPBE against rev-vdW-DF2": {"on_each_member's_sign": {"agree": 1, "disagree": 0, "too_close_to_tell": 1}, "on_each_pair's_order": {"agree": 1, "disagree": 0}, "mean_difference": -0.195, "mean_absolute_difference_as_percent_of_the_mean_size": 57.4, "mean_absolute_difference_in_changes_between_members_as_percent_of_their_mean_size": 21.9}}}, {"quantity": "the barrier, as the rise from the reactants to the highest of them, the top and the products, in eV", "methods_and_checks": ["Plane-wave PAW DFT. rev-vdW-DF2 made the structures and vibrations, from starts that learned potentials proposed, and r²SCAN+rVV10, optB88-vdW and RPBE are single points on those structures. optB88-vdW is close kin to rev-vdW-DF2, so their agreement shows little, and RPBE has no dispersion, so it binds large fragments too weakly. A star marks what is adsorbed. Each fragment is alone in its cell on a clean face, where a film that grows is crowded and rough. Energies are electronic, with no zero-point energy unless they say so. Against 15 barriers of small molecules on Ru, Rh, Ir and NiAl, derived from measurements (three are those of functionals that match molecular beams, one of them RPBE), the mean absolute error was 0.41 eV (46% of the mean size) in rev-vdW-DF2, 0.50 (55%) in r²SCAN+rVV10, 0.35 (39%) in optB88-vdW and 0.16 (18%) in RPBE. On average rev-vdW-DF2 put the 7 from the gas 0.56 eV (77%) too low, the 5 splittings on the surface 0.29 eV (31%) too low and the 3 recombinations 0.28 eV (22%) too high. In rev-vdW-DF2, 29 differences between them of over 0.2 eV (0.87 on average) were 58% off, and 86% had the right sign. So rev-vdW-DF2 missed our pass mark (0.2 eV and 25%, with differences under 50% off and 85% right in sign). RPBE met it. Trends between faces are barely tested. No measured case had a halogen, a precursor or a large ligand, or was on Mo or a silicide."], "members": [{"member": "NiSi₂(111)", "rev-vdW-DF2": 1.46, "r²SCAN+rVV10": 1.45, "optB88-vdW": 1.36, "RPBE": 1.43}, {"member": "δ-Ni₂Si(100)", "note": "CH2C(CH2)NCHC* moves an atom of the slab by 0.78 Å, so it doesn't simply lie on the face as that was cut.", "rev-vdW-DF2": 1.34, "r²SCAN+rVV10": 1.37, "optB88-vdW": 1.34, "RPBE": 1.18}], "agreement": {"margin": 0.05, "all methods but RPBE": {"on_each_member's_sign": {"agree": 2, "disagree": 0}, "on_each_pair's_order": {"agree": 0, "disagree": 0, "too_close_to_tell": 1}}, "all methods": {"on_each_member's_sign": {"agree": 2, "disagree": 0}, "on_each_pair's_order": {"agree": 0, "disagree": 0, "too_close_to_tell": 1}}, "r²SCAN+rVV10 against rev-vdW-DF2": {"on_each_member's_sign": {"agree": 2, "disagree": 0}, "on_each_pair's_order": {"agree": 1, "disagree": 0}, "mean_difference": 0.01, "mean_absolute_difference_as_percent_of_the_mean_size": 1.4, "mean_absolute_difference_in_changes_between_members_as_percent_of_their_mean_size": 33.3}, "optB88-vdW against rev-vdW-DF2": {"on_each_member's_sign": {"agree": 2, "disagree": 0}, "on_each_pair's_order": {"agree": 0, "disagree": 0, "too_close_to_tell": 1}, "mean_difference": -0.05, "mean_absolute_difference_as_percent_of_the_mean_size": 3.6, "mean_absolute_difference_in_changes_between_members_as_percent_of_their_mean_size": 83.3}, "RPBE against rev-vdW-DF2": {"on_each_member's_sign": {"agree": 2, "disagree": 0}, "on_each_pair's_order": {"agree": 1, "disagree": 0}, "mean_difference": -0.095, "mean_absolute_difference_as_percent_of_the_mean_size": 6.8, "mean_absolute_difference_in_changes_between_members_as_percent_of_their_mean_size": 108.3}}}]}